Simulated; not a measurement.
{"formula": "La6AlSe5", "space_group": "C2/m", "property": "plasma frequency and Fermi velocity", "method": {"name": "r²SCAN+rVV10", "program": "The DFT code and BoltzTraP2 26.3.1", "known_error": "In our tests on 28 metals, its plasma frequencies missed the measured ones by 13% in the median and were mostly too high, most of all in the magnets Fe and FeSn, at 1.7 and 2.6 times the measured."}, "notes": ["BoltzTraP2 interpolated the bands from 1241 irreducible k-points. The sums over the Fermi surface are at 300 K, without spin–orbit coupling. The plasma frequency is Drude's, unscreened. All electrons are taken to have one mean free path λ, which isn't calculated. Correlations that make electrons heavier are left out."], "values": {"plasma_frequency_eV": 3.35, "rms_fermi_velocity_1e5_m_per_s": 5.27, "resistivity_times_mean_free_path_1e-16_ohm_m2": 23.8, "lowest_plasma_frequency_eV": 3.2, "highest_plasma_frequency_eV": 3.54, "resistivity_times_mean_free_path_along_best_axis_1e-16_ohm_m2": 21.8, "resistivity_times_mean_free_path_along_worst_axis_1e-16_ohm_m2": 25.1}, "structure": {"cell": {"a": 7.529, "b": 13.051, "c": 7.525, "beta": 109.5}, "sites": [["La", "4i", 0.2497, 0, 0.7515], ["La", "8j", 0.2507, 0.334, 0.7506], ["Al", "2a", 0, 0, 0], ["Se", "2d", 0, 0.5, 0.5], ["Se", "4g", 0, 0.3333, 0], ["Se", "4h", 0, 0.1665, 0.5]], "relaxed_in": "r²SCAN+rVV10", "starting_structure": "a calculated one from the Alexandria database"}, "ground_state": {"method": "r²SCAN+rVV10", "program": "dft", "energy_above_hull_meV_per_atom": 33, "magnetic_order": "none"}, "notes_on_the_results": {"notes": ["The plasma frequency is 3.54 eV at 12° from the normal to the ab plane, 3.29 at 12° from a and 3.20 along b, with a root mean square of 3.35. On their own k-mesh, these sums have 0.45 states per eV and atom at the Fermi level.", "The resistivity times λ is 21.8 × 10⁻¹⁶ Ω m² at 13° from the normal to the ab plane, 24.7 along b and 25.1 at 13° from a, with a harmonic mean of 23.8."]}, "run_times": {"this_property": ["r²SCAN+rVV10 single point with band energies, 7 runs (12 atoms, 135 k-points): from 16 s (bands at 68 k-points) to 78 s (bands at 1,241 k-points) on 16 vCPUs (AMD EPYC), summing to 4.4 min.", "BoltzTraP2, band interpolation and Boltzmann transport, 4 runs (12 atoms, 6 bands): from 3 s (68 irreducible k-points) to 8 s (1,241 irreducible k-points) on 4 vCPUs (AMD EPYC), summing to 18 s.", "Together these used 71 vCPU-minutes."]}}